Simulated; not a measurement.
{"formula": "V4O7", "space_group": "P-1", "property": "surface energy and work function", "of": {"face": "(2 1 4)", "termination": "half a plane of O, with half a plane of O at 0.99 Å and V4O3 at 1.31 Å beneath it as cut"}, "method": {"name": "r²SCAN on a slab", "program": "dft", "known_error": "In our r²SCAN tests on four faces of Fe and Ni, work functions were 0.25 to 1.0 eV too low, and Fe's mean surface energy matched measurement; other magnets' are untested."}, "notes": ["The slab was started in the crystal's magnetic order, and no other was tried at the face.", "The surface stress is rough: in our test on one face of a metal, it went from 0.8 to 1.9 N/m with the mesh and the thickness.", "The moments are sizes, for each element's outermost atoms, however deep those lie. Each is within a sphere whose radius is about 0.4 of its atom's shortest bond, so a change in that bond at the face changes the value by that alone.", "The cut isn't flat, but goes round some atoms.", "The cut breaks 16.2 V–O (1.88 to 2.10 Å) bonds per nm², for the two new faces together.", "The slab's atoms weren't shaken in DFT, so any distortion that orders the orbitals at the face may have been missed. In our tests with a U on six faces whose ions have a choice of orbitals, shaking lowered two surface energies, by 12 and 23%.", "The slab is bare and stoichiometric. A learned potential (PET-OMat) chose its cut and starting positions, from which r²SCAN relaxed it, with its middle held. A reconstruction may have been missed, and no other thickness was tried.", "The remaining notes are on the crystal's structure and ground state.", "Without a U, r²SCAN can turn an insulating oxide or halide with moments into a metal.", "r²SCAN can give a metal moments that are too large, or that the real one lacks, and can choose the wrong order."], "caution": "Some of these results are doubtful; see the notes after them.", "values": {"surface_energy_J_per_m2": 1.23, "work_function_eV": 4.92, "tensile_surface_stress_averaged_over_directions_N_per_m": 0.2, "outer_atoms_move_out_from_slab_middle_A": {"O": {"least": -0.21, "greatest": -0.01}}, "moment_within_spheres_of_topmost_atoms_μB": {"V": {"least": 0.76, "greatest": 1.28}}, "their_moment_within_spheres_in_the_crystal_μB": {"V": {"least": 0.99, "greatest": 1.29}}}, "structure": {"cell": {"a": 5.543, "b": 6.769, "c": 6.972, "alpha": 64.39, "beta": 70.29, "gamma": 75.18}, "sites": [["V", "2i", 0.191, 0.0973, 0.2554], ["V", "2i", 0.1852, 0.0934, 0.7586], ["V", "2i", 0.2816, 0.6263, 0.5871], ["V", "2i", 0.2856, 0.6232, 0.0848], ["O", "2i", 0.0247, 0.1719, 0.0203], ["O", "2i", 0.083, 0.3872, 0.2572], ["O", "2i", 0.1736, 0.776, 0.2975], ["O", "2i", 0.204, 0.9459, 0.5649], ["O", "2i", 0.3534, 0.3322, 0.5921], ["O", "2i", 0.402, 0.5329, 0.8384], ["O", "2i", 0.4748, 0.8958, 0.8619]], "relaxed_in": "r²SCAN", "starting_structure": "a measured one from the Crystallography Open Database", "slab": {"atoms": 154, "thickness_A": 11.4, "surface_cell": {"a": 10.93, "b": 13.25, "gamma": 110.6}}}, "ground_state": {"method": "r²SCAN", "program": "dft", "energy_above_hull_meV_per_atom": 0, "magnetic_order": "ferromagnetic"}, "notes_on_the_results": {"notes": ["In r²SCAN+U (U = 1 eV on V) the crystal has a gap of 0.28 eV. Here it's relaxed and cut without the U, which our slabs keep only for closed shells, or for magnets with a clear gap. The slab's d or f electrons may still have settled in other orbitals than the crystal's, which isn't checked directly.", "Another cut of this face gives 1.18 J/m².", "The remaining notes are on the crystal's structure and ground state.", "Learned potentials relaxed some other structures of this formula and put them higher, and DFT didn't calculate them, so one may still be lower."]}, "run_times": {"this_property": ["The learned potential PET-OMat, first guess at the structure, which DFT may not use (22 atoms): 14 s on 4 vCPUs (Intel Xeon).", "The learned potential PET-OMat, screening and relaxations of candidate slabs, 6 runs: from 9 s (at most 96 atoms) to 6.4 min (at most 96 atoms, 13 faces) on 16 vCPUs, summing to 16 min.", "r²SCAN relaxation in a fixed cell, 2 runs (44 atoms, 42 k-points, spin-polarised, cell with vacuum): 28 min (9 steps) and 50 min (17 steps) on 16 vCPUs.", "r²SCAN relaxation in a fixed cell, 3 runs (154 atoms, spin-polarised, cell with vacuum): from 99 min (15 k-points, 9 steps) to 3.9 h (12 k-points, 21 steps) on 32 vCPUs (AMD EPYC), summing to 7.5 h.", "r²SCAN single point, 5 runs (spin-polarised): from 7.4 min (22 atoms, 880 k-points) to 12 min (22 atoms, 1,000 k-points) on 16 vCPUs, summing to 46 min.", "r²SCAN single point, 3 runs (154 atoms, spin-polarised, cell with vacuum): from 38 min to 2.1 h (both of those: 25 k-points) on 32 vCPUs, summing to 3.6 h.", "Together these used 393 vCPU-hours.", "These runs were for 5 cuts of its faces together."]}}